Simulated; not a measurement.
{"formula": "Mg2Pd3Sn", "space_group": "Cmmm", "property": "electric field gradients and quadrupole couplings", "method": {"name": "r²SCAN", "program": "our DFT code", "known_error": "In our tests on 74 crystals, 83 quadrupole couplings of various elements lay typically 10% from the measured ones, and within 25% four times in five, though small ones can be far off."}, "notes": ["The gradients are for atoms at rest. Vzz is the tensor's principal value of largest size. A coupling is the size of eQVzz/h, for the isotope's tabulated quadrupole moment Q (Stone, IAEA, INDC(NDS)-0833, 2021). A site's number counts its element's sites in the structure's order.", "Spin–orbit coupling is left out, which can move the gradients at and beside Sn. In our tests it moved some heavy elements' by next to nothing, and Bi's in Bi₂Se₃ by over half."], "caution": "Some of these results are doubtful; see the notes after them.", "values": {"sites": {"Mg": {"Vzz_1e21_V_per_m2": -0.42, "asymmetry": 0.14, "Vzz_axis": "along c", "isotope": "25Mg", "quadrupole_coupling_size_MHz": 2.02, "highest_NQR_line_MHz": 0.604}, "Pd1": {"Vzz_1e21_V_per_m2": 2.67, "asymmetry": 0.43, "isotope": "105Pd", "quadrupole_coupling_size_MHz": 42.6, "highest_NQR_line_MHz": 12.4}, "Pd2": {"Vzz_1e21_V_per_m2": 1.44, "asymmetry": 0.58, "isotope": "105Pd", "quadrupole_coupling_size_MHz": 23.0, "highest_NQR_line_MHz": 6.53}, "Sn": {"Vzz_1e21_V_per_m2": 8.1, "asymmetry": 0.06}}}, "structure": {"cell": {"a": 4.453, "b": 13.404, "c": 3.315}, "sites": [["Mg", "4i", 0, 0.3299, 0], ["Pd", "2c", 0.5, 0, 0.5], ["Pd", "4j", 0, 0.1655, 0.5], ["Sn", "2a", 0, 0, 0]], "relaxed_in": "r²SCAN", "starting_structure": "a calculated one from the Alexandria database"}, "ground_state": {"method": "r²SCAN", "program": "our DFT code", "energy_above_hull_meV_per_atom": 34, "magnetic_order": "none"}, "notes_on_the_results": {"notes": ["The gradient at Pd1 and Pd2 is what is left of large parts that cancel. In our repeats of gradients over 0.3 × 10²¹ V/m² that passed our other checks, our DFT code's and VASP's sizes differed by over a quarter at 3 of 36 sites of Pd and 12 of 55 of Pt.", "At Pd1, Pd2 and Sn, a coarser mesh of k-points may change the gradient by up to a quarter, or by 0.04 × 10²¹ V/m² where it is small.", "The remaining notes are on the crystal's structure and ground state.", "The crystal lies 34 meV per atom above another structure of this formula, one from Alexandria in space group P-3m1."]}, "run_times": {"this_property": ["Our DFT code, r²SCAN single point with electric field gradients (6 atoms, 3,888 k-points): 23 s on 16 vCPUs (Intel Xeon).", "Our DFT code, r²SCAN single point with electric field gradients (6 atoms, 1,920 k-points): 35 s on 4 vCPUs (Intel Xeon).", "Together these used 8.5 vCPU-minutes."]}}